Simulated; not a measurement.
{"formula": "TiTaMoCo", "space_group": "F-43m", "property": "magnetic ordering temperature, exchange couplings and magnons", "method": {"name": "r²SCAN linear response, with a classical Monte Carlo", "program": "The DFT code and UppASD 6.0.2"}, "notes": ["The spins are turned slightly, with all the electrons free to relax, and the energy is mapped on E = −Σ J e·e over pairs of unit vectors, so a positive J favours parallel spins.", "The Curie–Weiss temperature is much rougher than an ordering temperature, and can have the wrong sign where couplings compete.", "A coupling's neighbours are the number of such pairs that an atom of its first site has, on average.", "The values leave out spin–orbit coupling.", "The remaining notes are on the crystal's structure and ground state.", "r²SCAN puts the magnetic metals Cr, Fe and Co too low in energy beside many of their compounds, so one that has been made can seem unstable, most of all where that element is among its competing phases.", "r²SCAN can give a metal moments that are too large, or that the real one lacks, and can choose the wrong order."], "caution": "Some of these results are doubtful; see the notes after them.", "values": {"neel_temperature_K": 242, "mean_field_temperature_K": 320, "curie_weiss_temperature_K": 46, "model_keeps_the_order": true, "magnon_bandwidth_meV": 296, "fastest_magnon_speed_km_per_s": 68, "mean_spins_by_hirshfeld_partitioning_μB": {"Co": 1.11}, "chief_couplings": [{"pair": "Co–Co", "distance_Å": 4.39, "neighbours": 8, "spins": "opposed", "J_meV": -4.4}, {"pair": "Co–Co", "distance_Å": 4.39, "neighbours": 4, "spins": "parallel", "J_meV": -2.6}, {"pair": "Co–Co", "distance_Å": 6.2, "neighbours": 6, "spins": "parallel", "J_meV": 10.6}, {"pair": "Co–Co", "distance_Å": 7.6, "neighbours": 24, "spins": "67% opposed", "J_meV": -0.6}, {"pair": "Co–Co", "distance_Å": 8.77, "neighbours": 4, "spins": "parallel", "J_meV": -0.26}, {"pair": "Co–Co", "distance_Å": 8.77, "neighbours": 8, "spins": "parallel", "J_meV": 0.24}, {"pair": "Co–Co", "distance_Å": 9.81, "neighbours": 8, "spins": "parallel", "J_meV": 0.24}, {"pair": "Co–Co", "distance_Å": 9.81, "neighbours": 16, "spins": "opposed", "J_meV": -0.11}]}, "structure": {"cell": {"a": 6.203}, "sites": [["Ti", "4a", 0, 0, 0], ["Ta", "4b", 0.5, 0.5, 0.5], ["Mo", "4c", 0.25, 0.25, 0.25], ["Co", "4d", 0.75, 0.75, 0.75]], "relaxed_in": "r²SCAN", "starting_structure": "a calculated one from the Alexandria database"}, "ground_state": {"method": "r²SCAN", "program": "dft", "energy_above_hull_meV_per_atom": 94, "magnetic_order": "antiferromagnetic"}, "notes_on_the_results": {"notes": ["In this calculation it is a metal. The spins of Co are given the atoms' own moments, by Hirshfeld's partitioning, since the DFT code's figure for the moment that turns with each is much smaller, or of the other sign. The magnons depend on that choice, and are rough.", "All of one atom's couplings add up to: Co +99.4 meV. In such a sum each counts as positive where it favours this order. The model fades them out between 12 and 24 Å, and each sum is of the faded ones, though the chief couplings are given whole. Pairs that the crystal's symmetry relates have different couplings in this order, which no Heisenberg model on a rigid lattice would give. The couplings are therefore averaged for all but the magnons, and then add up to: Co +82.7 meV. In the model, parallel spins lie 35 meV per spin above this order, with the structure held.", "In the model this order is stable against every small turn, so no spiral, canting or other order lies lower.", "Moments this small change their size as they turn, which the model leaves out, so the temperatures may be wrong by a factor of two or more.", "The magnons are from linear spin-wave theory without anisotropy. The higher magnons would be broadened by the electrons' spin flips. The model holds these small moments at a fixed size, so its magnons may be far off.", "The response is on a k-mesh of 864 points, with a smearing of 0.1 eV.", "A metal's distant couplings converge slowly. In our test on 142 metals of up to 16 atoms, by the force theorem, a k-mesh 1.5 times as fine, with the couplings faded out by 36 Å, changed the mean-field temperature by a median 1%. It changed those stiffnesses and magnon speeds that we would give as values by a median 3%, and one in ten by over 14%, and it reversed the order's stability against small turns in 9 of the metals."]}, "run_times": {"this_property": ["r²SCAN single point (8 atoms, 108 k-points, spin-polarised, light settings): 12 s on 4 vCPUs (AMD EPYC).", "r²SCAN single point with exchange couplings (8 atoms, 864 k-points, spin-polarised): 15 min on 8 vCPUs (Intel Xeon).", "UppASD, classical Heisenberg Monte Carlo temperature scan with the model's ground state and spin waves (2 spins and 958 couplings per cell, supercells of some thousands of spins): 7.3 min on 2 vCPUs (AMD EPYC).", "Together these used 2.3 vCPU-hours."]}}